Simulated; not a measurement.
{"formula": "RbSm2CuS4", "space_group": "Cmcm", "property": "dielectric response", "method": {"name": "r²SCAN perturbation theory, at 0 K", "program": "our DFT code", "known_error": "In our tests against measurements, in r²SCAN, electronic permittivities over 5, in transition metals' compounds, were typically 16% too high (12 crystals), and static ones under 20 in those compounds were 13% off (10, mostly measured at room temperature), but no tested crystal had 4f in the core without being an oxide."}, "notes": ["In our tests on crystals that have gaps under 1.5 eV and no Pb or Bi, the electronic permittivity was up to 40% off.", "Our six compounds of Cu had electronic permittivities 15 to 38% too high.", "The indices and the reflectance, at normal incidence, hold well below the gap and above the vibrations, and the polarisability is by Clausius and Mossotti's relation. A single permittivity is a mean over directions, and the single index and the reflectance follow from the mean electronic permittivity. The principal indices are listed lowest first, and the birefringence is their spread.", "Tensors have x along a and y in the plane of a and b, and a Born tensor is that of the atom at its site's listed position, with a row for each direction of the field. An element's sites are numbered in the structure's order.", "The listed frequencies are harmonic, at Γ and transverse, with each degenerate set given once. Stability away from Γ wasn't calculated.", "The remaining notes are on the crystal's structure and ground state.", "Sm is calculated as trivalent, with its 4f electrons held in the core, so their moment and levels are left out. Its PAW file is pslibrary's, regenerated with an added f projector that was set by agreement with VASP.", "Sm's empty 4f level may really lie below the conduction band, and narrow the gap.", "r²SCAN puts Cu's and Ag's filled d levels too high, so such a compound's gap is typically 0.6 to 1.1 eV too narrow, and can close."], "caution": "Some of these results are doubtful; see the notes after them.", "structure": {"cell": {"a": 4.04, "b": 13.947, "c": 13.92}, "sites": [["Rb", "4c", 0, 0.1059, 0.25], ["Sm", "8f", 0, 0.3654, 0.0615], ["Cu", "4c", 0, 0.8346, 0.25], ["S", "4a", 0, 0, 0], ["S", "4c", 0, 0.4236, 0.25], ["S", "8f", 0, 0.2605, 0.6118]], "relaxed_in": "r²SCAN", "starting_structure": "a measured one from the Crystallography Open Database"}, "values": {"static_permittivity": 14.0, "electronic_permittivity": 5.88, "ionic_permittivity": 8.08, "refractive_index": 2.43, "principal_refractive_indices": [2.286, 2.459, 2.525], "birefringence": 0.239, "reflectance_below_the_gap": 0.173, "electronic_polarisability_Å3_per_formula_unit": 29.0, "static_permittivity_tensor": [[15.5, 0, 0], [0, 11.3, 0], [0, 0, 15.1]], "electronic_permittivity_tensor": [[6.04, 0, 0], [0, 5.22, 0], [0, 0, 6.37]], "born_charges_e": [{"site": "Rb", "mean": 1.25, "tensor": [[1.08, 0, 0], [0, 1.53, 0], [0, 0, 1.14]]}, {"site": "Sm", "mean": 4.09, "tensor": [[4.35, 0, 0], [0, 3.52, -0.01], [0, 0.33, 4.41]]}, {"site": "Cu", "mean": 0.35, "tensor": [[0.53, 0, 0], [0, 0.37, 0], [0, 0, 0.14]]}, {"site": "S1", "mean": -2.83, "tensor": [[-3.6, 0, 0], [0, -3.16, 0.94], [0, 0.86, -1.73]]}, {"site": "S2", "mean": -2.21, "tensor": [[-1.69, 0, 0], [0, -1.4, 0], [0, 0, -3.53]]}, {"site": "S3", "mean": -2.37, "tensor": [[-2.51, 0, 0], [0, -2.19, 0.36], [0, 0.58, -2.42]]}], "infrared_active_frequencies_cm-1": [40, 73, 79, 87, 87, 97, 113, 121, 124, 133, 178, 211, 212, 217, 235, 237, 247, 253, 267, 321, 324], "permittivity_that_each_adds": [0.3, 0.18, 0.33, 0.09, 0.01, 0.07, 0.18, 0.18, 0.51, 0.24, 2.78, 0.5, 1.35, 0.17, 0.92, 0.0, 0.09, 0.17, 0.0, 0.01, 0.0], "other_optical_frequencies_cm-1": [47, 57, 70, 70, 76, 78, 88, 89, 105, 115, 123, 132, 137, 179, 214, 222, 224, 231, 239, 241, 253, 289, 303, 313], "highest_polar_longitudinal_frequency_cm-1": 326}, "ground_state": {"method": "r²SCAN", "program": "our DFT code", "energy_above_hull_meV_per_atom": 0, "magnetic_order_without_4f_moments": "none"}, "notes_on_the_results": {"notes": ["The least direct gap is only 1.22 eV in r²SCAN, whose gaps are usually too narrow, so the electronic permittivity and the figures that grow with it may be too large. In our tests r²SCAN's ε∞ was 7% above measurement in GaAs, but 29% in Cu₂O, whose band edge has d states.", "Of the 8.08 that the ions add to the mean permittivity, 2.78 comes from the vibration at 178 cm⁻¹ (kinetic energy 82% S and 16% Sm), 1.35 from that at 212 cm⁻¹ (77% S, 11% Sm and 11% Cu) and 0.92 from that at 235 cm⁻¹ (84% S). The lowest vibration that adds 0.1 or more is at 40 cm⁻¹ (62% Sm, 22% S and 14% Rb), and adds 0.30. The polar vibrations' mean frequency, weighted by what each adds and taken over inverse squares, is 125 cm⁻¹.", "The lowest optical vibration's kinetic energy is 62% Sm, 22% S and 14% Rb, and the highest one's 98% S.", "The structure's symmetry forbids piezoelectricity."]}, "run_times": {"this_property": ["Our DFT code, r²SCAN DFPT Γ-point phonons, permittivity and Born charges with their ground state (16 atoms, 80 k-points, 320-point k-mesh for the field's response in a reduced basis): 14 min on 16 vCPUs (AMD EPYC)."]}}